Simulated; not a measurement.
{"material": "AlN with Zn on 8.33% of the cation sites and Si on 8.33% of the cation sites, as a (0001) film at +2% biaxial strain", "series": ["AlN with 4 X on cation sites and 4 Si on cation sites, in a cell of 48 formula units, as a film at +2% strain: the element X changes", "AlN with 4 Zn on cation sites and 4 X on cation sites, in a cell of 48 formula units, as a film at +2% strain: the element X changes", "AlN with 4 Zn on cation sites and 4 Si on cation sites, in a cell of 48 formula units, as a film: the strain changes", "AlN with n Zn on cation sites and n Si on cation sites, in a cell of 48 formula units, as a film at +2% strain: the number n changes"], "method": "Plane-wave PAW DFT in our DFT code, with static nuclei, in a neutral periodic cell of 48 formula units, Al40Zn4Si4N48. Structures were searched with the learned potential PET-MAD, which also proposed the steps, and relaxed on r²SCAN+rVV10's forces at the k-point (¼, ¼, ¼). Values in r²SCAN, PBEsol and LDA are each relaxed again in that functional, on its own lattice, and HSE06's are single points on the r²SCAN+rVV10 structures. Energies, gaps and charges are taken on four k-points that include Γ, after a search for lower electronic states, which also tries spin in the main method, and in the others if the gap is narrow. A gap is between the last filled and the first empty level there, a defect's included. The smooth cutoff is centred at 570 eV, or 510 eV in HSE06. The film is a bulk cell with no surfaces, whose plane is held at this strain from the same composition's stress-free wurtzite phase (positive is tensile). Its height is free. The cations are in one fixed quasi-random arrangement. Coordinations are Hoppe's effective ones, with their weighted bond lengths. The layered structure is the wurtzite's own cell, relaxed with each column's mean buckling held at zero, so it needn't be a minimum. Two cells' levels are lined up by the mean electrostatic potential at their N atoms. There is no vibrational, surface or interface energy.", "known_errors": ["The checks against measurements give mean differences, for r²SCAN+rVV10 unless another method is named. Our marks were set beforehand. A value's is in brackets, and changes between compositions or stresses have to be within 50% of their size, with 80% going the right way.", "The lattice constant a, against AlScN and GaScN films: 0.8% off on 13 values (mark 1%); the changes are 31% off; 9 of 9 go the right way. This met our marks.", "The ratio c/a, against AlScN, AlBN, GaScN and ZnMgO films: 0.9% off on 20 values (mark 1.5%); the changes are 33% off; 12 of 12 go the right way. This met our marks.", "The HSE06 gap, against AlScN, AlBN, AlYN and ZnMgO films: 12% off on 13 values (mark 10%); the changes are 39% off; 7 of 8 go the right way. This missed our marks.", "The dopant's share past which rock salt is lower than wurtzite, against where it first appears in films: 33% off on 4 values (mark 25%). This missed our marks. It's 49% against 35 to 40% in AlScN, 37% against 58% in ZnMgO, and 19% against 30% in AlCrN.", "Other dopants weren't checked, nor the effects of vacancies or strain.", "VASP's r²SCAN+rVV10 differs by 1% on 7 energies (of 339 meV per formula unit on average).", "In undoped crystals, on 33 energies (of 350 meV per formula unit on average), the differences from the RPA are 3% for r²SCAN+rVV10, 5% for r²SCAN, 9% for PBEsol, 6% for LDA and 4% for HSE06.", "A doped cell's stress-free phases are searched twice, the second time harder. So a lower form may remain.", "Another quasi-random arrangement of the dopants changed 36 energies between phases by 5% on average, and 27 meV per formula unit at most."], "energy_over_the_wurtzite_phase_meV_per_formula_unit": {"layered hexagonal (held flat)": {"r²SCAN+rVV10": 314.7, "r²SCAN": 321.8, "PBEsol": 278.6, "LDA": 281.7, "HSE06": 314.4, "methods_agree_on_the_sign": "yes"}}, "lowest_of_these": {"r²SCAN+rVV10": "wurtzite", "r²SCAN": "wurtzite", "PBEsol": "wurtzite", "LDA": "wurtzite", "HSE06": "wurtzite"}, "changes": {"from": "AlN with Zn on 8.33% of the cation sites and Si on 8.33% of the cation sites, as a (0001) film at 0% biaxial strain", "the layered hexagonal (held flat) phase's energy over the wurtzite phase's, in meV per formula unit": {"r²SCAN+rVV10": -141.3, "r²SCAN": -138.3, "PBEsol": -136.9, "LDA": -143.1, "HSE06": -140.0, "methods_agree_on_the_sign": "yes"}, "the wurtzite phase's gap, in eV": {"r²SCAN+rVV10": -0.3, "r²SCAN": -0.3, "PBEsol": -0.29, "LDA": -0.29, "HSE06": -0.32, "methods_agree_on_the_sign": "yes"}, "the wurtzite phase's last filled and first empty levels, in eV": {"HSE06": [0.12, -0.19]}}, "phases": {"wurtzite": {"search": "PET-MAD relaxed 17 starts, of which 17 kept this phase, and r²SCAN+rVV10 refined 1.", "r²SCAN+rVV10": {"a_A": 3.163, "c_A": 4.929, "c_over_a": 1.558, "mean_u": 0.3861, "least_and_most_buckling_of_a_column_A": [0.47, 0.64], "volume_per_cation_site_A3": 21.35, "by_element": {"Al": {"coordination": 3.9, "bond_A": 1.902, "bader_charge_e": 2.5}, "Zn": {"coordination": 4.0, "bond_A": 2.034, "bader_charge_e": 1.1}, "Si": {"coordination": 3.9, "bond_A": 1.792, "bader_charge_e": 3.13}, "N": {"coordination": 3.8, "bond_A": 1.896, "bader_charge_e": -2.43}}, "mean_stress_in_the_plane_GPa": 8.7}, "r²SCAN": {"a_A": 3.167, "c_A": 4.937}, "PBEsol": {"a_A": 3.171, "c_A": 4.933}, "LDA": {"a_A": 3.146, "c_A": 4.893}, "gap_eV": {"r²SCAN+rVV10": 3.55, "r²SCAN": 3.56, "PBEsol": 2.91, "LDA": 3.15, "HSE06": 4.37}}, "layered hexagonal (held flat)": {"r²SCAN+rVV10": {"a_A": 3.163, "c_A": 4.348, "c_over_a": 1.375, "mean_u": 0.5, "least_and_most_buckling_of_a_column_A": [0.0, 0.0], "volume_per_cation_site_A3": 18.83, "by_element": {"Al": {"coordination": 3.9, "bond_A": 1.868, "bader_charge_e": 2.53}, "Zn": {"coordination": 3.7, "bond_A": 1.947, "bader_charge_e": 1.14}, "Si": {"coordination": 3.9, "bond_A": 1.777, "bader_charge_e": 3.18}, "N": {"coordination": 3.8, "bond_A": 1.861, "bader_charge_e": -2.46}}, "mean_stress_in_the_plane_GPa": -19.3}, "r²SCAN": {"a_A": 3.167, "c_A": 4.359}, "PBEsol": {"a_A": 3.171, "c_A": 4.355}, "LDA": {"a_A": 3.146, "c_A": 4.31}, "gap_eV": {"r²SCAN+rVV10": 3.7, "r²SCAN": 3.7, "PBEsol": 3.04, "LDA": 3.26, "HSE06": 4.44}, "last_filled_and_first_empty_levels'_shifts_from_the_wurtzite_phase_eV": {"HSE06": [0.73, 0.8]}}}, "r²SCAN+rVV10_structure_of_the_wurtzite_phase": {"cell_A": [[9.488, 0.0, 0.0], [0.0, 10.956, 0.0], [0.0, 0.0, 9.858]], "fractional_positions": {"Al": "0.9990 0.9988 0.9990; 0.1676 0.2495 0.9977; 0.0015 0.1674 0.2494; 0.1656 0.4145 0.2496; 0.0016 0.9993 0.5011; 0.1691 0.2483 0.5022; 0.9994 0.1671 0.7504; 0.1674 0.4161 0.7475; 0.9998 0.4989 0.9960; 0.1700 0.7492 0.9972; 0.9985 0.6646 0.2510; 0.1685 0.9184 0.2511; 0.0015 0.5022 0.5024; 0.1614 0.7520 0.5025; 0.9999 0.6678 0.7512; 0.1658 0.9171 0.7522; 0.3345 0.9981 0.9959; 0.5008 0.2515 0.9992; 0.3337 0.1662 0.2500; 0.4976 0.4163 0.2459; 0.4965 0.2484 0.5030; 0.3347 0.1642 0.7514; 0.3331 0.5021 0.9982; 0.4987 0.7464 0.9950; 0.5016 0.9212 0.2515; 0.5026 0.7521 0.5007; 0.5005 0.9158 0.7525; 0.8320 0.2527 0.9965; 0.6637 0.1680 0.2515; 0.6650 0.9996 0.5003; 0.8331 0.2474 0.5007; 0.6653 0.1668 0.7508; 0.8332 0.4173 0.7489; 0.6676 0.5006 0.9951; 0.8319 0.7502 0.9964; 0.8304 0.9204 0.2532; 0.6647 0.5006 0.5008; 0.8355 0.7524 0.5019; 0.6681 0.6673 0.7486; 0.8339 0.9174 0.7506", "Zn": "0.3328 0.9997 0.5044; 0.5007 0.4159 0.7512; 0.3341 0.6688 0.7483; 0.6673 0.0007 0.9986", "Si": "0.3333 0.6614 0.2512; 0.3320 0.4975 0.5008; 0.8356 0.4171 0.2527; 0.6689 0.6649 0.2539", "N": "0.9984 0.9999 0.1930; 0.1661 0.2519 0.1913; 0.0005 0.1688 0.4412; 0.1733 0.4226 0.4417; 0.9999 0.0028 0.6933; 0.1658 0.2497 0.6941; 0.9988 0.1680 0.9451; 0.1676 0.4177 0.9430; 0.9904 0.4945 0.1957; 0.1778 0.7413 0.1975; 0.9979 0.6645 0.4403; 0.1565 0.9103 0.4376; 0.0001 0.4996 0.6926; 0.1551 0.7551 0.6901; 0.0006 0.6651 0.9485; 0.1649 0.9151 0.9478; 0.3341 0.9989 0.1915; 0.5000 0.2524 0.1942; 0.3322 0.1774 0.4377; 0.4908 0.4245 0.4407; 0.3323 0.9983 0.7086; 0.4992 0.2406 0.6904; 0.3337 0.1679 0.9460; 0.4994 0.4203 0.9615; 0.3298 0.5077 0.1966; 0.5017 0.7328 0.1995; 0.3332 0.6562 0.4341; 0.5082 0.9098 0.4381; 0.3238 0.4958 0.6731; 0.5119 0.7530 0.6866; 0.3329 0.6648 0.9536; 0.4924 0.9078 0.9446; 0.6675 0.0028 0.2050; 0.8322 0.2638 0.1955; 0.6662 0.1703 0.4430; 0.8340 0.4171 0.4319; 0.6682 0.0005 0.6933; 0.8343 0.2522 0.6912; 0.6675 0.1789 0.9410; 0.8341 0.4192 0.9421; 0.6786 0.5047 0.1999; 0.8216 0.7446 0.1959; 0.6687 0.6648 0.4313; 0.8343 0.9166 0.4447; 0.6781 0.5054 0.6865; 0.8342 0.7495 0.6923; 0.6672 0.6653 0.9432; 0.8439 0.9101 0.9406"}}, "run_times": ["one phase's search with PET-MAD, and its r²SCAN+rVV10 relaxations in our DFT code (96 atoms): 165 s on 4 vCPUs (AMD EPYC).", "one phase's search with PET-MAD, and its r²SCAN+rVV10 relaxations in our DFT code (96 atoms): 112 s on 8 vCPUs (AMD EPYC).", "one phase's r²SCAN+rVV10 relaxations in our DFT code as a clamped film, with starts and steps from PET-MAD (96 atoms): 105 s on 8 vCPUs (AMD EPYC).", "one route's r²SCAN+rVV10 relaxations and elastic bands in our DFT code, with starts and steps from PET-MAD (96 atoms): 610 s on 8 vCPUs (Intel Xeon).", "r²SCAN+rVV10 single points in our DFT code, with a search for lower electronic states and Bader charges (96 atoms): 240 s on 8 vCPUs (Intel Xeon).", "the phases, bands and saddle relaxed again in r²SCAN, in our DFT code, with steps from PET-MAD (96 atoms): 352 s on 8 vCPUs (Intel Xeon).", "r²SCAN single points in our DFT code, with a search for lower electronic states (96 atoms): 83 s on 8 vCPUs (Intel Xeon).", "the phases, bands and saddle relaxed again in PBEsol, in our DFT code, with steps from PET-MAD (96 atoms): 331 s on 8 vCPUs (Intel Xeon).", "PBEsol single points in our DFT code, with a search for lower electronic states (96 atoms): 31 s on 8 vCPUs (AMD EPYC).", "the phases, bands and saddle relaxed again in LDA, in our DFT code, with steps from PET-MAD (96 atoms): 256 s on 8 vCPUs (Intel Xeon).", "LDA single points in our DFT code, with a search for lower electronic states (96 atoms): 27 s on 8 vCPUs (AMD EPYC).", "HSE06 single points in our DFT code, with a search for lower electronic states (96 atoms): 27 s on one H100."]}